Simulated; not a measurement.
{"subject": "Segregation of F to the coincidence interface of Rh(111) with N-terminated wurtzite AlN(000-1)", "series": ["Guests at the coincidence interface of Rh(111) with N-terminated wurtzite AlN(000-1), in which the guest changes", "F at the interfaces of Rh (fcc), in which the other material or the faces that meet changes"], "method": "Plane-wave PAW r²SCAN, at a cutoff of 570 eV, with no spin–orbit coupling, zero-point energy or entropy. The periodic cell has 156 sites and one guest for every 0.75 nm² of the interface, 9.3 Å from its images. Its size is fixed, and its second interface, whose atoms are held, is 15.3 Å away across the Rh. The learned potential PET-MAD proposed forms at the interface from 50 starts. r²SCAN relaxed 8 of those forms, mostly the likeliest to be lowest. The perfect crystal, in a cell of 108 sites, was searched likewise. The starts had the guest both on sites and in holes, and an atom that it replaces goes to the perfect crystal. A guest beside a vacancy wasn't tried, and a large one may lie lower there. Nor was it tried on the sites of the AlN or inside that, where it may lie lower. Relaxations ran to 0.015 eV/Å, looser than the program's default, on 6 k-points with a Gaussian smearing of 0.25 eV. Each energy is a single point on 30 k-points, at a smearing of 0.15 eV, with a search for lower electronic states, extrapolated to no smearing. In those the program solves a few k-points and interpolates to the rest, which isn't its default, and the search's trials take a coarser mesh. The other cells' meshes are about as dense. The other methods are such single points on r²SCAN's lowest structures, scaled to their own volume of Rh: PBEsol (510 eV, lengths × 0.9943) and RPBE (510 eV, lengths × 1.0142). Neighbours are an element's atoms up to 1.25 times as far as its nearest. A segregation energy is a form's energy less that of the guest's lowest form in the perfect crystal, so a negative one means that the interface binds it. Whether the guest would dissolve or precipitate isn't tested.", "known_errors": "In our tests on 6 cases at interfaces, twice the area moved the lowest segregation energy by 0.04 eV on average (8% of the mean size, and at most 0.11 eV), and the change in the work of separation by 0.07 eV on average (8% of the mean size, and at most 0.18 eV). Harder searches on other potentials found a form over 0.05 eV lower, in the bulk or at the interface, in none of 20 random cases, and on the faces in 4 of 20. None of those tests had a compound wire or SiO2. ", "lab_check": "Too few measurements could be compared to pass or fail our segregation energies at interfaces. Against the only one, a loosely measured enthalpy at Al's interface with Al₂O₃, r²SCAN bound the guest too weakly, by 57% of the measured size.", "clean_interface": {"method": "r²SCAN", "surface_cells_of_wire_and_partner": [4, 3], "angle_between_their_shortest_lattice_vectors_deg": 30.0, "wire_strain_percent": 0, "partner_principal_strains_percent": [-0.1, -0.1], "wire_thickness_A": 15.3, "partner_thickness_A": 10.3, "wire_atoms_in_a_full_layer": 12, "wire_atoms_added_at_the_interface": 0, "wires_outer_layers": [{"atoms": 12, "spacing_from_the_partners_first_layer_A": 2.05}], "pairs_across_the_interface": {"Rh-Al": {"shortest_A": 2.76, "within_3.16_A": {"pairs_per_nm2": 12.0, "mean_A": 2.76}}, "Rh-N": {"shortest_A": 2.16, "within_2.56_A": {"pairs_per_nm2": 12.0, "mean_A": 2.16}}}, "work_of_separation_J_m2": 3.17, "work_of_parting_one_layer_within_the_wire_J_m2": 4.23, "found_by": "learned potentials' searches over translations and the number of the wire's atoms, with the lowest forms relaxed in r²SCAN. The orientation and termination were chosen, and the interface was kept sharp."}, "in_the_perfect_crystal": [{"form": "in place of Rh", "r²SCAN": {"site_without_the_guest": {"neighbours": "12 Rh at a mean 2.69 Å", "Voronoi_volume_A3": 13.7}, "guest_off_that_site_A": 0.56, "guest_to_neighbours_A": {"Rh": [2.29, 2.31, 2.31, 2.75, 2.75, 2.76, 2.76, 2.77, 2.77]}, "guest_Voronoi_volume_A3": 13.7, "largest_move_of_the_host_A": 0.06, "guest_Bader_charge_e": -0.68}}, {"form": "interstitial", "r²SCAN": {"nearest_site_of_the_clean_cell_A": 1.64, "guest_to_neighbours_A": {"Rh": [1.99, 1.99, 1.99, 1.99]}, "guest_Voronoi_volume_A3": 11.0, "largest_move_of_the_host_A": 0.34, "guest_Bader_charge_e": -0.65, "above_the_lowest_eV": 1.42}}], "at_the_interface": [{"form": "in place of Rh, 0.7 Å from the plane (the tightest site)", "such_places_per_nm2": 11.99, "r²SCAN": {"site_without_the_guest": {"neighbours": "1 N at a mean 2.16 Å, 9 Rh at a mean 2.69 Å and 3 Al at a mean 3.21 Å", "Voronoi_volume_A3": 13.4}, "guest_off_that_site_A": 0.87, "guest_to_neighbours_A": {"Al": [1.95], "Rh": [2.25, 2.4, 2.5, 2.76], "N": [2.52, 2.54, 2.57]}, "guest_Voronoi_volume_A3": 12.6, "largest_move_of_the_host_A": 0.57, "guest_Bader_charge_e": -0.79, "segregation_energy_eV": -1.73}}, {"form": "in place of Rh, 1.1 Å from the plane (the roomiest site)", "such_places_per_nm2": 4.0, "r²SCAN": {"site_without_the_guest": {"neighbours": "9 Rh at a mean 2.66 Å, 3 N at a mean 2.79 Å and 3 Al at a mean 3.21 Å", "Voronoi_volume_A3": 13.8}, "guest_off_that_site_A": 0.58, "guest_to_neighbours_A": {"Rh": [2.25, 2.27, 2.31, 2.5, 2.78], "N": [2.62, 2.62, 3.1], "Al": [2.82, 3.3, 3.3]}, "guest_Voronoi_volume_A3": 13.4, "largest_move_of_the_host_A": 0.13, "guest_Bader_charge_e": -0.68, "segregation_energy_eV": -1.73}}, {"form": "in place of Rh, 2.8 Å from the plane", "such_places_per_nm2": 11.99, "r²SCAN": {"site_without_the_guest": {"neighbours": "12 Rh at a mean 2.68 Å", "Voronoi_volume_A3": 13.6}, "guest_off_that_site_A": 0.84, "guest_to_neighbours_A": {"Rh": [2.13, 2.17, 2.21, 2.64]}, "guest_Voronoi_volume_A3": 13.4, "largest_move_of_the_host_A": 0.15, "guest_Bader_charge_e": -0.67, "segregation_energy_eV": -0.34}}, {"form": "in place of Rh, 2.9 Å from the plane", "such_places_per_nm2": 4.0, "r²SCAN": {"site_without_the_guest": {"neighbours": "12 Rh at a mean 2.69 Å", "Voronoi_volume_A3": 13.7}, "guest_off_that_site_A": 0.76, "guest_to_neighbours_A": {"Rh": [2.13, 2.17, 2.26]}, "guest_Voronoi_volume_A3": 13.6, "largest_move_of_the_host_A": 0.22, "guest_Bader_charge_e": -0.68, "segregation_energy_eV": -0.25}}, {"form": "interstitial, 1.0 Å from the plane", "such_places_per_nm2": 4.0, "r²SCAN": {"nearest_site_of_the_clean_cell_A": 1.55, "guest_to_neighbours_A": {"Rh": [2.07, 2.07, 2.07, 2.31], "N": [2.77, 2.78, 2.78]}, "guest_Voronoi_volume_A3": 11.9, "largest_move_of_the_host_A": 0.54, "guest_Bader_charge_e": -0.68, "segregation_energy_eV": -0.12}}, {"form": "interstitial, 0.6 Å from the plane", "such_places_per_nm2": 4.0, "r²SCAN": {"nearest_site_of_the_clean_cell_A": 1.61, "guest_to_neighbours_A": {"Rh": [1.98, 1.99, 1.99], "N": [2.49, 2.49, 2.49]}, "guest_Voronoi_volume_A3": 10.9, "largest_move_of_the_host_A": 0.42, "guest_Bader_charge_e": -0.65, "segregation_energy_eV": -0.02}}], "lowest_form": {"segregation_energy_eV": {"r²SCAN": -1.73, "PBEsol": -1.75, "RPBE": -1.64}, "agreement": "The methods agree on the sign. In r²SCAN, PBEsol and RPBE the interface binds the guest. They span 0.11 eV, or 6% of the largest."}, "cohesion": {"method": "The cell is parted between its two materials by 13 Å of vacuum, with a dipole correction, and relaxed. The change in the work of separation is the guest's energy on the faces less that in its lowest form at the interface (Rice and Wang's measure), so a positive one strengthens it and a negative one embrittles it. This is ideal brittle parting, with no plasticity, and it matters only as far as the guest gathers there. r²SCAN relaxed 8 forms on the faces, all but one from the potential. The two materials stay joined at the cell's second interface.", "lab_check": "This sort missed its lab check, of the sign of a guest's effect on adhesion. With the guest in the lowest form that counted on either face, r²SCAN (in some cases r²SCAN+rVV10) had the right sign in 12 of 13 cases where it lowers a measured adhesion, and in 6 of 11 where it raises one (3 of 11 before we found values on oxides' faces unsound, and stopped counting them). With the guest kept on the wire's face those were 9 of 13 and 9 of 11. Most of the measurements are loose, and a bare face can be far more reactive than a real one.", "doubts": ["Some of these results are doubtful; see the notes after them."], "with_the_guest_on_the_face_of_the_wire": {"form": "added, 1.6 Å beyond the outermost plane of the face of Rh", "r²SCAN": {"guest_to_neighbours_A": {"Rh": [2.22, 2.22, 2.23]}, "largest_move_of_the_host_A": 0.06, "guest_Bader_charge_e": -0.64, "change_in_work_function_eV": 0.24, "segregation_energy_eV": -3.71}, "change_in_work_of_separation_eV_per_guest": {"r²SCAN": -1.98, "PBEsol": -2.2, "RPBE": -1.96}, "at_this_coverage": {"r²SCAN": {"J_m2": -0.42, "percent_of_the_clean_work": -13.3}}, "agreement": "The methods agree on the sign. In r²SCAN, PBEsol and RPBE it lowers the work of this parting, which may not be the easiest. They span 0.24 eV, or 11% of the largest."}, "with_the_guest_on_the_face_of_the_other_material": {"form": "added, on an atom of Al that has come out through the N layer of the face of AlN", "r²SCAN": {"guest_to_neighbours_A": {"Al": [1.66]}, "largest_move_of_the_host_A": 1.11, "guest_Bader_charge_e": -0.88, "change_in_work_function_eV": 0.96, "segregation_energy_eV": -3.38}, "change_in_work_of_separation_eV_per_guest": {"r²SCAN": -1.65, "PBEsol": -1.84, "RPBE": -1.96}, "at_this_coverage": {"r²SCAN": {"J_m2": -0.35, "percent_of_the_clean_work": -11.1}}, "agreement": "The methods agree on the sign. In r²SCAN, PBEsol and RPBE it lowers the work of this parting, which may not be the easiest. They span 0.31 eV, or 16% of the largest."}, "notes_on_the_results": {"doubts": ["A form on the faces that relaxed about 1.7 eV lower isn't counted, since in it the guest has sunk into the other material, or displaced one of its atoms.", "A form on the AlN that relaxed about 2.0 eV lower than the one given there isn't counted, since in it the guest has sunk into the other material, or displaced one of its atoms.", "In r²SCAN, PBEsol and RPBE, on the faces, the cell without the guest is magnetic, and the guest can change its moments."]}}, "structure": {"about": "The lowest form at the interface, relaxed in r²SCAN, in Å, from the guest outwards. The interface is normal to z.", "cell": [[8.062, 4.655, 0.0], [-8.062, 4.655, 0.0], [0.0, 0.0, 25.619]], "atoms": "F 0.00 0.00 0.00; Al 0.00 0.04 1.95; Rh 2.22 0.09 -0.37; Rh 0.86 -2.22 -0.30; Rh 0.86 2.32 -0.31; N 0.99 -1.57 1.72; N -1.88 0.05 1.71; N 0.98 1.65 1.70; Rh 0.81 0.82 -2.51; Rh -2.83 0.05 -0.25; Rh -0.54 -1.50 -2.46; Rh -1.88 -2.41 -0.26; Rh -1.86 2.53 -0.27; Rh -1.85 0.84 -2.47; Rh 2.17 -1.50 -2.47; Al -2.64 -1.51 2.32; Al 0.09 -3.07 2.29; Al -2.63 1.61 2.32; Al 2.76 -1.48 2.28; N -1.70 -3.02 1.76; Al 0.10 3.16 2.28; Al 2.76 1.59 2.27; N -1.70 3.13 1.76; N 3.68 0.05 1.66; Rh -0.51 3.14 -2.48; N 0.09 0.05 4.06; Rh -3.18 -1.48 -2.45; Rh 3.60 -2.46 -0.25; Rh 3.49 0.88 -2.50; Rh 3.56 2.59 -0.27; Rh 2.16 3.17 -2.47; Rh 0.79 -3.80 -2.51; Rh 4.70 0.04 -0.32; Rh 0.77 -0.72 -4.67; Rh -0.57 1.61 -4.67; N -4.41 -1.54 1.77; Al -1.66 0.05 4.74; N -4.41 1.65 1.78; Al 0.99 -1.47 4.72; Al 0.99 1.58 4.72; Rh -1.90 -0.72 -4.67; N -2.58 -1.51 4.21; N 0.11 -3.07 4.19; N -2.58 1.61 4.21; Rh -4.54 0.80 -2.43; N 0.12 3.17 4.18; N 2.80 -1.48 4.18; N 2.80 1.59 4.18; Rh 2.13 1.61 -4.68; Rh -0.57 -3.05 -4.67; Rh 4.82 -1.52 -2.46; Al -5.27 0.05 2.28; Rh 3.46 -0.73 -4.67; Al -1.67 -3.05 4.77; Rh -3.25 1.61 -4.67; Al 5.47 0.05 2.27; Rh 2.12 -3.05 -4.66; Al -1.67 3.16 4.77; Al 3.70 0.05 4.77; Rh -6.05 0.07 -0.30; Rh 0.78 3.92 -4.69; Rh -4.59 -0.71 -4.67; Al -4.37 -1.51 4.77; Al -4.37 1.61 4.77; Rh 6.16 0.80 -2.46; N -5.25 0.05 4.18; N -1.63 0.05 6.65; N 1.04 -1.49 6.64; Rh -0.60 0.06 -6.86; N 5.49 0.05 4.17; Rh 4.81 1.61 -4.67; N 1.04 1.60 6.64; Rh 2.09 0.06 -6.87; Al 0.15 0.05 7.25; N -7.06 0.05 1.69; Rh 0.75 -2.27 -6.86; Rh 0.75 2.39 -6.88; Rh -1.94 -2.27 -6.87; N -1.64 -3.05 6.67; Rh -1.94 2.38 -6.87; N -1.64 3.16 6.67; Rh 7.56 0.07 -0.38; Rh -3.28 0.05 -6.87; N 3.74 0.06 6.67; Rh 6.15 -0.72 -4.67; Al -2.53 -1.50 7.24; Al -2.53 1.61 7.24; Al 0.16 -3.04 7.25; Al 0.16 3.15 7.25; Al 2.84 -1.50 7.25; Al 2.84 1.61 7.25; Rh 3.44 -2.27 -6.86; Rh 3.43 2.38 -6.86; N -4.33 -1.50 6.67; N -4.33 1.61 6.67; Rh 4.78 0.06 -6.87; Al -7.04 0.05 4.77; Al -5.22 0.05 7.26; Rh -5.97 0.06 -6.87; Al 5.53 0.05 7.26; Rh 0.72 0.83 -9.07; N 0.19 0.06 9.16; Rh -0.62 -1.50 -9.07; Rh -1.97 0.84 -9.07; Rh 2.07 -1.50 -9.06; N -2.48 -1.50 9.16; Rh -0.62 3.16 -9.07; N -2.48 1.61 9.16; N 0.21 -3.04 9.16; N -7.01 0.05 6.67; N 0.21 3.15 9.16; Rh 3.40 0.84 -9.07; N 2.89 -1.50 9.16; N 2.89 1.61 9.16; Rh -3.30 -1.49 -9.07; Rh 2.06 3.16 -9.07; Rh 0.71 -3.82 -9.07; Al -1.61 0.06 9.79; Al 1.11 -1.48 9.79; Al 1.11 1.59 9.79; Rh 7.46 0.06 -6.86; Rh -4.66 0.83 -9.07; Rh 4.75 -1.49 -9.07; Al -1.58 -3.06 9.79; Al -1.58 3.18 9.79; Al 3.76 0.06 9.79; N -5.18 0.06 9.16; N 5.57 0.06 9.16; Al -4.27 -1.48 9.79; Al -4.27 1.59 9.79; Rh 6.09 0.83 -9.07; Rh 0.70 -0.74 -11.26; Rh -0.66 1.61 -11.25; Rh -1.99 -0.70 -11.26; Rh 2.01 1.60 -11.26; Rh -0.68 -3.05 -11.26; Rh 3.38 -0.70 -11.25; Rh 2.03 -3.05 -11.24; Rh -3.36 1.60 -11.26; Rh 0.69 3.95 -11.26; Al -6.99 0.06 9.79; Rh -0.69 0.06 12.18; Rh -4.67 -0.73 -11.26; Rh 1.99 0.06 12.13; Rh 4.72 1.61 -11.25; Rh 0.65 -2.28 12.18; Rh 0.65 2.39 12.18; Rh -2.04 -2.27 12.18; Rh -2.04 2.38 12.18; Rh -3.38 0.06 12.13; Rh 6.07 -0.74 -11.26; Rh 3.33 -2.27 12.18; Rh 3.34 2.38 12.18; Rh 4.68 0.06 12.18; Rh -6.06 0.06 12.18; Rh 7.37 0.06 12.13"}, "run_times": ["relaxations with the learned potential PET-MAD, which propose the guest's sites, 4 runs (108 to 156 atoms): 100 to 433 s each on 16 vCPUs (AMD EPYC, Intel Xeon).", "r²SCAN relaxation, 3 runs (108 to 109 atoms): 225 to 236 s each on 8 vCPUs (AMD EPYC, Intel Xeon).", "r²SCAN single point, with a search for lower electronic states, in the DFT code, 7 runs (108 to 157 atoms): 41 to 250 s each on one H100.", "r²SCAN single point, with a search for lower electronic states, in the DFT code (108 atoms): 43 s on one H200.", "PBEsol stresses of the perfect crystal, for its lattice, in the DFT code (1 atoms): 6 s on 16 vCPUs (AMD EPYC).", "PBEsol single point, with a search for lower electronic states, in the DFT code, 2 runs (108 atoms): 21 to 34 s each on one H200.", "RPBE stresses of the perfect crystal, for its lattice, in the DFT code (1 atoms): 5 s on 16 vCPUs (AMD EPYC).", "RPBE single point, with a search for lower electronic states, in the DFT code, 7 runs (108 to 157 atoms): 30 to 129 s each on one H100.", "RPBE single point, with a search for lower electronic states, in the DFT code (108 atoms): 23 s on one H200.", "r²SCAN relaxation, 11 runs (156 to 157 atoms): 190 to 2,440 s each on 16 vCPUs (AMD EPYC, Intel Xeon).", "r²SCAN single point, with a search for lower electronic states, in the DFT code, 7 runs (156 to 157 atoms): 909 to 3,876 s each on 16 vCPUs (AMD EPYC, Intel Xeon).", "r²SCAN relaxation, 14 runs (156 to 157 atoms): 13 to 129 s each on one H100.", "PBEsol single point, with a search for lower electronic states, in the DFT code, 6 runs (156 to 157 atoms): 28 to 110 s each on one H100."]}